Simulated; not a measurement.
{"defect": "N in place of O", "place": "4.3 Å from the electrode's outer plane at interface 1, in the monoclinic HfO₂", "stack": "monoclinic HfO₂(010) between TiN(001) electrodes with 3.7 more O per nm²", "series": ["N in place of O, in a stack of monoclinic HfO₂(010) between TiN(001) electrodes with 3.7 more O per nm², by its depth"], "model": "The clean cell has 296 atoms and an area of 107 Å², with sides of 10.6 and 10.7 Å. It repeats the electrode and the oxide with no vacuum, so it's a shorted capacitor with two interfaces, whose outer planes of metal are 21.8 Å apart. The electrode is 5 atomic planes of rock-salt TiN(001). It's strained by +2.5% and −3.0% in the plane, to fit the oxide, which has r²SCAN's lattice. The oxide has 4 O atoms beyond its formula for each interface. From interface 1 to 2, its planes of 8 cations have 12, 16, 16, 16, 16, 16, 16 and 12 O atoms before, between and after them. The learned potential PET-MAD annealed its faces from 2200 K, with springs that kept the electrode whole and the layers from mixing. r²SCAN took the lowest of 3 such stacks, tried 14 local disturbances on it (none of the last round lowered it by over 0.06 eV), and relaxed its atoms and period. It is one model, and a real interface has many structures. ", "method": "Plane-wave PAW DFT, with waves that fade out about a cutoff of 510 eV and end at 561, a shifted 2×2×1 k-mesh and 0.2 eV of Gaussian smearing, extrapolated to none. The meta-GGA r²SCAN and the screened hybrid HSE06 each relaxed all the atoms, and the meta-GGA LAK is a single point on r²SCAN's structures. Each functional's last run had a search for lower electronic states, and a free spin unless a note says otherwise. A hybrid gives the oxide the widest gap of these, and is the least suited to the metal. The learned potential PET-MAD relaxed 14 starts at this site. r²SCAN relaxed 3 of the resulting forms, and then the lowest with its ions moved as for a higher and a lower charge. HSE06 began from r²SCAN's lowest, from any near rival of another charge, and with those moves if a level lay near the Fermi level. Before r²SCAN's lowest form was chosen, another learned potential relaxed 64 distortions of the best so far, which gave no new form to try. The lattice is the clean stack's. Every formation energy includes r²SCAN's step to a 4×4×1 mesh, which is −0.02 eV. The oxide's band edges are its bulk's in the same functional, lined up by the potential at its inner atoms. The cell is neutral, so any charge on the defect comes from the electrodes, whose Fermi level sets it. Every value is for this cell's 9.4 × 10¹³ defects per cm², with no correction to a lone defect. Inside the oxide that density favours smaller charges, lowers a positive defect's levels and raises a negative one's. No value has vibrations or temperature.", "known_errors": "Against 10 measured barriers for electrons, in stacks with stoichiometric interfaces, HSE06 was 1.34 eV off on average (42% of their size), mostly too low. That failed our check, as it did no better between like cases than predicting no change. Against 8 measured barriers for electrons, in stacks with oxidised interfaces, HSE06 was 0.80 eV off on average (25% of their size), mostly too low. That failed our check, as it did no better between like cases than predicting no change. A defect's shift of the barrier had the measured sign in 9 of 9 cases in HSE06, as a median over sites, though 7 of those medians were under 0.1 eV. No formation energy or size of a shift was checked. Where this model's barriers differ from a real gate's, a defect inside the oxide can take another charge there, and its energy differs by about its charge times that. In r²SCAN, doubling the cell's area (at one k-point) lowered the formation energies of charged defects inside the oxide by 0.07 to 0.21 eV in HfO₂ (four cases, averaging 3.5% of their mean size) and by 0.4 to 0.5 eV in SiO₂ (three, 23%). It moved two in amorphous Al₂O₃ by −0.1 and +0.7 eV, the second of which had rebuilt the small cell's glass, and two at an interface by up to 0.06 eV. A harder search, from other random starts, agreed within 0.02 eV in 22 of 23 sampled cases, and lowered one O vacancy in a glass by 1.4 eV (23%). Both used only PET-MAD. Further starts from another learned potential lowered 5 of 50 cases by over 0.1 eV, by a median of 0.4 eV (19%) and up to 4.8, and the method says whether this case had those. No search annealed, so a lower form can still be missed, above all in a glass.", "notes": ["In LAK charge −1 is only 0.06 eV higher."], "conventions": "A formation energy exchanges atoms with N₂ molecules and O₂ molecules. Edges and peaks count from the Fermi level, and the near atoms' places from the defect, with z rising through the oxide from interface 1 to 2. The barrier runs from the Fermi level to the oxide's conduction edge, and HSE06's is for its own relaxed stack. The bands' shift fades towards a far electrode because the two are shorted. The barrier's shift follows that of the bands back to the nearer interface, and a positive one raises the electrode's effective work function. A peak is one in the density of Kohn–Sham states on the oxide's atoms near the defect, between −5 and +2.8 eV, and isn't a charge transition level. An orbital of both spins that lay wholly on those atoms would count as two states.", "the_site_in_the_clean_stack_in_r²SCAN": [{"atom": "O152", "bonds_angstrom": ["Hf 1.99", "Hf 2.10", "Hf 2.12"], "bader_charge": -1.33}], "formation_energy_eV": {"HSE06": 3.54, "LAK": 3.75, "r²SCAN": 3.66}, "other_charge_states_found_eV_higher": {"HSE06": {"−1": 0.14}, "LAK": {"−1": 0.06}, "r²SCAN": {"−1": 0.12}}, "electron_barrier_of_the_clean_interface_eV": {"HSE06": 1.87, "LAK": 1.81, "r²SCAN": 1.71}, "shift_of_that_barrier_eV": {"HSE06": 0.16, "LAK": 0.16, "r²SCAN": 0.15}, "agreement_of_the_functionals": {"formation_energy": "the same sign in all, with a spread of 0.21 eV, or 6% of its mean size", "shift_of_the_barrier": "the same sign in all, with a spread of 0.01 eV, or 6% of its mean size"}, "relaxed_structure": {"HSE06": {"bonds_angstrom": {"N297": {"Hf132": 2.03, "Hf135": 2.06, "Hf156": 2.2, "Hf160": 2.28}}, "new_bonds_between_host_atoms_angstrom": {"O122–Hf131": 2.76}, "broken_bonds_angstrom": {"O125–Hf132": 3.36, "Hf132–O148": 3.31}, "largest_move_of_a_host_atom_angstrom": {"within 5 Å": 1.1, "beyond": 0.2}, "near_atoms_angstrom": {"N297": [0.0, 0.0, 0.0], "Hf132": [-1.32, 1.05, -1.13], "Hf135": [1.21, -1.4, -0.9], "Hf156": [-1.38, -1.23, 1.19], "Hf160": [0.41, 1.57, 1.61], "O140": [-2.59, 0.18, 0.22], "O139": [2.7, -0.06, -0.05], "O141": [-0.19, -2.7, 0.14], "O164": [-1.17, 0.45, 2.41], "O144": [-1.01, 2.66, 0.04], "O147": [1.57, 2.49, 0.1], "O122": [0.15, 1.97, -2.3], "O127": [1.91, -0.32, -2.45], "O175": [1.4, 0.44, 2.97], "O123": [-0.08, -2.39, -2.36], "Hf131": [2.72, 1.44, -1.44], "O171": [0.04, -2.11, 2.7]}}, "r²SCAN": {"bonds_angstrom": {"N297": {"Hf132": 2.03, "Hf135": 2.06, "Hf156": 2.2, "Hf160": 2.28}}, "new_bonds_between_host_atoms_angstrom": {"O122–Hf131": 2.61}, "broken_bonds_angstrom": {"O125–Hf132": 3.34, "Hf132–O148": 3.31}, "largest_move_of_a_host_atom_angstrom": {"within 5 Å": 1.11, "beyond": 0.18}}}, "other_minima_without_the_electronic_search": {"HSE06": [{"eV_higher": 0.14, "bonded_to": "three Hf"}], "r²SCAN": [{"eV_higher": 0.12, "bonded_to": "three Hf"}]}, "electrons": {"HSE06": {"oxide_edges_nearest_the_defect_in_the_clean_stack_eV": {"valence": -3.81, "conduction": 1.87}, "those_edges_as_the_layer_of_defects_shifts_them_eV": {"valence": -3.67, "conduction": 2.02}, "peaks_that_it_adds_in_that_gap": [{"eV": -3.42, "state": "filled", "states_on_the_near_atoms": 0.9, "mostly_on": ["N297", "O139"]}], "bader_electrons_gained_by_the_electrode": -0.37, "bader_charges": {"N297": -1.77, "Hf132": 2.65, "Hf135": 2.66, "Hf156": 2.73, "Hf160": 2.73}, "their_changes_from_the_clean_stack": {"Hf132": -0.1, "Hf135": -0.06, "Hf156": -0.04, "Hf160": -0.05}, "spin_on_the_near_atoms_muB": 0.0, "shift_of_the_oxide's_bands_eV_by_distance_from_that_interface": {"5 Å": 0.14, "9 Å": 0.11, "12 Å": 0.08, "15 Å": 0.05, "18 Å": 0.03}}, "LAK": {"oxide_edges_nearest_the_defect_in_the_clean_stack_eV": {"valence": -2.99, "conduction": 1.81}, "those_edges_as_the_layer_of_defects_shifts_them_eV": {"valence": -2.85, "conduction": 1.95}, "peaks_that_it_adds_in_that_gap": [{"eV": -2.71, "state": "filled", "states_on_the_near_atoms": 0.6, "mostly_on": ["N297", "O139"]}], "bader_electrons_gained_by_the_electrode": -0.37, "bader_charges": {"N297": -1.79, "Hf132": 2.65, "Hf135": 2.67, "Hf156": 2.74, "Hf160": 2.73}, "their_changes_from_the_clean_stack": {"Hf132": -0.1, "Hf135": -0.05, "Hf156": -0.04, "Hf160": -0.05}, "spin_on_the_near_atoms_muB": 0.0, "shift_of_the_oxide's_bands_eV_by_distance_from_that_interface": {"5 Å": 0.14, "9 Å": 0.09, "12 Å": 0.06, "15 Å": 0.03, "18 Å": 0.01}}, "r²SCAN": {"oxide_edges_nearest_the_defect_in_the_clean_stack_eV": {"valence": -2.87, "conduction": 1.71}, "those_edges_as_the_layer_of_defects_shifts_them_eV": {"valence": -2.75, "conduction": 1.83}, "peaks_that_it_adds_in_that_gap": "none found", "bader_electrons_gained_by_the_electrode": -0.36, "bader_charges": {"N297": -1.75, "Hf132": 2.6, "Hf135": 2.62, "Hf156": 2.69, "Hf160": 2.68}, "their_changes_from_the_clean_stack": {"Hf132": -0.1, "Hf135": -0.05, "Hf156": -0.04, "Hf160": -0.05}, "spin_on_the_near_atoms_muB": 0.0, "shift_of_the_oxide's_bands_eV_by_distance_from_that_interface": {"5 Å": 0.12, "9 Å": 0.09, "12 Å": 0.06, "15 Å": 0.03, "18 Å": 0.0}}}, "run_times": ["search of the defect's forms with the learned potential PET-MAD (296 atoms): 237 s on 16 vCPUs (AMD EPYC).", "relaxation with r²SCAN (296 atoms): 136 s on 16 vCPUs (AMD EPYC).", "single point with r²SCAN, 2 runs (296 atoms): 256 to 672 s each on 32 vCPUs (AMD EPYC).", "relaxation with r²SCAN, 4 runs (296 atoms): 427 to 1,265 s each on 32 vCPUs (AMD EPYC 9755, Intel Xeon).", "relaxation with r²SCAN (296 atoms): 33 s on one H100.", "relaxations with a learned potential, and not DFT (296 atoms): 17 s on one shared H100.", "single point with r²SCAN, 3 runs (296 atoms): 20 to 56 s each on one H100.", "single point with HSE06, 3 runs (296 atoms): 221 to 248 s each on one H100.", "relaxation with HSE06, 3 runs (296 atoms): 43 to 61 s each on one H100.", "single point with HSE06 (296 atoms): 195 s on one H200.", "run in the DFT code that needed a larger machine, 2 runs (296 atoms): 2,242 to 3,828 s each on 60 vCPUs (AMD EPYC, Intel Xeon).", "single point with LAK (296 atoms): 731 s on 32 vCPUs (AMD EPYC).", "single point with LAK, 2 runs (296 atoms): 55 to 56 s each on one H100."]}